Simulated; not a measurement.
{"formula": "RbUWO6", "space_group": "Imma", "property": "effective masses", "method": {"name": "r²SCAN+U without spin–orbit coupling or phonons, as the bare bands' conductivity masses, averaged over each edge's carriers at 300 K", "program": "The DFT code and BoltzTraP2 26.3.1"}, "notes": ["A carrier's mass is the harmonic mean over directions.", "The distance to the next band is the least at one k-point, among the states within 0.1 eV of the edge.", "The moments are held in their order, which a real crystal may have lost at 300 K. Another order, even of nearly the same energy, can halve or double a heavy mass.", "Values are capped at 50 mₑ. A heavier mass is only rough, and the interpolation's noise can make it far too light.", "These masses can depend strongly on the U, and with the same U two codes differed by a quarter in one of our tests. Real carriers in such a crystal may hop as small polarons, which are left out.", "In reality an actinide's 5f bands are much changed by spin–orbit coupling and by correlation, which are left out, so the figures for any edge that is made of them are only a rough guide.", "The remaining notes are on the crystal's structure and ground state.", "The ground state's moments on uranium are the spins alone, without the orbital moments that spin–orbit coupling brings. The real moments on uranium, and their order, may be quite different, or they may vanish.", "In our tests on UO₂, CeO₂ and CeF₃, the gap in r²SCAN+U was about 1 to 3 eV too narrow (against the measured gaps in Chen and Kaltsoyannis, J. Phys. Chem. C 126, 11426, 2022; Lukens et al., Chemical Science, 2023; and Itoh et al., Journal of Luminescence, 2009).", "With spin–orbit coupling a gap in r²SCAN+U is usually too narrow, so it needn't be nearer the real one than the gap without.", "r²SCAN+U can choose the wrong magnetic order, or give one to a crystal that really has none."], "caution": "Some of these results are doubtful; see the notes after them.", "values": {"electron_mass_mₑ": 1.0, "electron_masses_by_direction_mₑ": {"along a": 0.63, "along c": 1.2, "along b": 2.3}, "electron_density_of_states_mass_mₑ": 1.9, "effective_density_of_conduction_states_at_300_K_per_cm3": 6.5e+19, "distance_to_the_next_conduction_band_of_its_spin_eV": 0.0, "hole_mass_mₑ": "over 50", "hole_masses_by_direction_mₑ": {"along b": "over 50", "along a": "over 50", "along c": "over 50"}, "hole_density_of_states_mass_mₑ": 38, "effective_density_of_valence_states_at_300_K_per_cm3": 5.9e+21, "distance_to_the_next_valence_band_of_its_spin_eV": 0.0}, "structure": {"cell": {"a": 7.42, "b": 7.786, "c": 10.797}, "sites": [["Rb", "4e", 0, 0.25, 0.6196], ["U", "4a", 0, 0, 0], ["W", "4c", 0.25, 0.25, 0.25], ["O", "4e", 0, 0.25, 0.2941], ["O", "4e", 0, 0.25, 0.9217], ["O", "16j", 0.2072, 0.0757, 0.1294]], "relaxed_in": "r²SCAN+U (U = 1 eV on uranium and 3 eV on W)", "starting_structure": "a calculated one from the Alexandria database"}, "ground_state": {"method": "r²SCAN+U", "program": "dft", "energy_above_hull_meV_per_atom": 28, "magnetic_order": "antiferromagnetic"}, "notes_on_the_results": {"notes": ["Holes: 4000 mₑ along b, 9000 along a and 16000 along c, with a harmonic mean of 7000. Their density-of-states mass, with all bands and valleys, is 38.2 mₑ. Two bands of one spin meet at the edge, to within 5 meV.", "The magnetic cell is twice as large as the crystal's primitive cell. That folds the bands, so the next band can be the same one, brought from another wavevector.", "The remaining notes are on the crystal's structure and ground state.", "The ground state's band edges weren't searched for again with spin–orbit coupling, so its gap with that may be too wide."], "on_the_method": {"known_error": "We have no test on magnets or on bands as narrow as its holes', whose masses depend strongly on the functional and the U, and whose real carriers often hop as small polarons."}}, "run_times": {"this_property": ["r²SCAN+U single point with band energies, 7 runs (36 atoms, 64 k-points, spin-polarised): from 49 s (bands at 1 k-point) to 8.8 min (bands at 320 k-points) on 16 vCPUs, summing to 31 min.", "BoltzTraP2, band interpolation and Boltzmann transport (36 atoms, 12 bands, 426 irreducible k-points): 12 s on 4 vCPUs (Intel Xeon).", "Together these used 8.2 vCPU-hours."]}}